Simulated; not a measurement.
{"formula": "CdZnIn4O8", "space_group": "R3m", "property": "band gap", "method": {"name": "HSE06, without phonons or spin–orbit coupling, but for the values that name the coupling", "program": "dft", "known_error": "In our tests on 31 oxides and halides of Zn, Cd, Ga, In, Ge, Sn or Sb, HSE06's gap was nearly always narrower than the measured one, by 0.55 eV on average."}, "values": {"band_gap_eV": 2.06, "gap_type": "direct", "valence_top_at": "Γ", "conduction_bottom_at": "Γ", "least_direct_gap_eV": 2.06, "band_gap_with_spin_orbit_eV": 2.05}, "structure": {"cell": {"a": 6.459, "c": 15.419}, "sites": [["Cd", "3a", 0, 0, 0], ["Zn", "3a", 0, 0, 0.377], ["In", "3a", 0, 0, 0.7585], ["In", "9b", 0.1648, 0.8352, 0.2135], ["O", "3a", 0, 0, 0.1405], ["O", "3a", 0, 0, 0.6224], ["O", "9b", 0.1542, 0.8458, 0.4663], ["O", "9b", 0.1855, 0.8145, 0.9603]], "relaxed_in": "r²SCAN", "starting_structure": "a calculated one from the Alexandria database"}, "ground_state": {"method": "r²SCAN", "program": "dft", "energy_above_hull_meV_per_atom": 50, "band_gap_eV": 0.98, "magnetic_order": "none"}, "notes_on_the_results": {"notes": ["The gap with spin–orbit coupling is HSE06's, less the 0.01 eV that the coupling takes from the gap in r²SCAN on this structure."]}, "run_times": {"this_property": ["HSE06 single point with band energies (14 atoms, 108 k-points, bands at 2 k-points): 51 s on 16 vCPUs (Intel Xeon).", "r²SCAN+SOC single point with band energies (14 atoms, 108 k-points, with a search for the band edges over many further k-points): 45 s on 16 vCPUs (Intel Xeon).", "Together these used 26 vCPU-minutes.", "Of these, the runs added for a study of the band edges with spin–orbit coupling (methods run: r²SCAN+SOC) used 12 vCPU-minutes.", "A calculation may also rest on runs that weren't added for it."]}}